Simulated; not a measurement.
{"formula": "HfV6P4", "space_group": "P-6m2", "property": "optical response and colour of a metal", "method": {"name": "r²SCAN", "program": "dft", "known_error": "In our tests on 21 metals, its reflectance near 633 nm missed the measured one by 4 percentage points in the median, but by 19 to 28 in copper, TiN and AuAl₂, and in an earlier test by 38 in VN."}, "notes": ["The spectrum is that of independent particles, without local fields or spin–orbit coupling. The free electrons' damping isn't calculated, but taken as 0.1 eV. The transitions between bands are smeared by 0.1 eV, and their lifetimes, which would smooth peaks and dips, are left out.", "A reflectance is a flat surface's at normal incidence, and the colour is that of its mirror reflection in daylight. They and ε are means over polarisations. The film is free-standing and has that mean ε, and the sunlight is AM1.5G. The sphere is far smaller than the wavelength, and a value for a range is a mean over photon energy.", "These are the figures of the magnetic order that is given, and can change much with that order. The plasma energy and colour can be far off if the moments are false.", "The lowest plasmon is taken as the first energy at which ε₁ rises through zero with an ε₂ under 2, or under 5 if that zero is sharp. The strongest peak of energy loss can lie far higher. Over 8 eV ε₁ often grazes zero, so the plasmon can be many eV wide, and another zero could have counted. Its energy hasn't been tested against measurement.", "The remaining notes are on the crystal's structure and ground state.", "r²SCAN can give a metal moments that are too large, or that the real one lacks, and can choose the wrong order."], "structure": {"cell": {"a": 7.248, "c": 3.271}, "sites": [["Hf", "1a", 0, 0, 0], ["V", "3j", 0.5323, 0.4677, 0], ["V", "3k", 0.2015, 0.7985, 0.5], ["P", "1c", "1/3", "2/3", 0], ["P", "3k", 0.8202, 0.1798, 0.5]], "relaxed_in": "r²SCAN", "starting_structure": "a calculated one, made by putting other elements into a structure from the Materials Project or the Crystallography Open Database and relaxing it with the learned potential PET-OMat"}, "values": {"unscreened_plasma_energy_of_free_electrons_eV": 2.14, "least_unscreened_plasma_energy_over_polarisations_eV": 1.89, "polarisation_of_plasmon_and_onset": "along c", "lowest_plasmon_eV": 21.24, "interband_onset_eV": null, "reflectance_percent": {"450 nm": 52, "550 nm": 54, "633 nm": 55, "650 nm": 54}, "permittivity_at_633_nm": {"ε1": 4.7, "ε2": 26}, "interband_ε2": {"0.5 eV": 49, "0.75 eV": 52, "1 eV": 56, "1.25 eV": 36, "1.5 eV": 27, "2 eV": 26, "3 eV": 14, "5 eV": 11}, "colour_CIELAB": {"L*": 79, "a*": 0, "b*": 2, "C*": 2}, "sunlight_absorbed_by_an_opaque_piece_percent": 43, "daylight_through_a_10_nm_film_percent": 20, "width_of_hyperbolic_range_eV": 0.0, "absorption_of_a_small_sphere_in_water_um2_per_um3": {"400 to 700 nm": 13, "700 to 1350 nm": 4.4}, "mean_interband_ε2_from_800_to_2500_nm": 44}, "ground_state": {"method": "r²SCAN", "program": "dft", "energy_above_hull_meV_per_atom": 59, "magnetic_order": "ferrimagnetic"}, "notes_on_the_results": {"notes": ["The free electrons' plasma energy is 2.14 eV (1.9 across c and 2.6 along c). The plasmon is given for light polarised along c, where the crystal conducts best. That polarisation's ε₁ first rises through zero at 0.46 eV, but with an ε₂ of 63 that is too damped to count as a plasmon. The lowest zero that is sharp, or has little loss, is the plasmon at 21.24 eV.", "Up to 8 eV, the mean ε₂ of the transitions between bands has a local peak of 11 at 6.2 eV. For light polarised along c, the ε₂ of the transitions between bands is already over 1 at 0.3 eV, the lowest energy that is looked at, so no onset is given. A clear window, in which it stays under 1 just above the plasmon, is looked for only where the plasmon lies under 5 eV.", "At 633 nm, depending on the polarisation, it reflects 56% across c and 53% along c, a contrast of 3 points.", "Between 0.5 and 5 eV, a small sphere of it in water absorbs with its most prominent peak at 4.36 eV, where its cross-section for each volume is 47 μm² per μm³ and ε is −0.33 + 8.3i for the polarisation that absorbs most. The sphere's plasmon needs ε₁ near −3.5 and a small ε₂.", "From 2.11 eV to 3.14 eV, ε₁ is negative for one polarisation and positive for another, and that is the widest of several such stretches. But to count as hyperbolic it has to be larger in size than ε₂ in both, and no such range is 0.05 eV wide. Within that stretch it comes nearest at 2.92 eV, where ε is −2.8 + 15i across c and 3.2 + 16i along c."]}, "run_times": {"this_property": ["r²SCAN single point with independent-particle optics (11 atoms, 735 k-points, 147 bands, k·p interpolation between the k-points, spin-polarised): 71 s on 16 vCPUs (AMD EPYC)."]}}